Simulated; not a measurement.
{"formula": "BaGe2", "space_group": "Pnma", "property": "lattice thermal conductivity", "of": {"temperature_K": 600}, "method": {"name": "the phonons' Boltzmann equation with three-phonon, four-phonon and isotope scattering, and wave-like tunnelling between branches, on forces from r²SCAN", "program": "The DFT code, phono3py 4.13 and FourPhonon 1.3, with our own scripts for the force constants", "known_error": "In our test of r²SCAN near 300 K on 7 crystals with such strongly damped phonons, it was typically a factor of 1.4 from the measured value, and mostly too low."}, "notes": ["The conductivity is a mean over directions, for the perfect lattice as it is at 0 K, whether or not that survives to this temperature.", "The force constants were fitted to the forces in 58 randomly displaced supercells, with Born charges found by perturbation theory with r²SCAN.", "The strongest bonds set the cubic forces' share, which says little of a loosely held atom.", "The carriers' medians are weighted by the heat that each mode carries, and that of the free path needn't be the product of the other two. These medians follow whichever modes still carry the heat, so more scattering can raise them.", "Branches are counted from the lowest at each wavevector.", "The phonons' mesh has 225 wavevectors, and a listed mode's share of the heat is that of all its equivalent wavevectors together. The modes nearest Γ also stand for the longer waves that the mesh misses, so their shares, and those of the lowest frequencies, depend on the mesh. The four-phonon rates are sampled at random, so the lifetime and share of a mode that is scattered mostly that way can be far off.", "Tunnelling between branches is in the conductivity, and is left out of the shares of the heat and of the medians.", "An element's sites are numbered in the order in which the structure lists them.", "Wavevectors q are in the reciprocal axes of the conventional cell."], "caution": "Some of these results are doubtful; see the notes after them.", "structure": {"cell": {"a": 9.181, "b": 6.844, "c": 11.704}, "sites": [["Ba", "4c", 0.0137, 0.25, 0.1918], ["Ba", "4c", 0.3457, 0.25, 0.9057], ["Ge", "4c", 0.1955, 0.25, 0.4608], ["Ge", "4c", 0.422, 0.25, 0.5908], ["Ge", "8d", 0.1933, 0.0647, 0.6482]], "relaxed_in": "r²SCAN", "starting_structure": "a calculated one from the Materials Project"}, "values": {"conductivity_W_per_m_K": 0.56, "conductivity_by_axis_W_per_m_K": {"a": 0.5, "b": 0.62, "c": 0.57}, "isotopically_pure_conductivity_W_per_m_K": 0.57, "conductivity_in_100_nm_grains_W_per_m_K": 0.5, "conductivity_by_axis_within_one_100_nm_grain_W_per_m_K": {"a": 0.45, "b": 0.55, "c": 0.5}, "frequency_below_which_heat_is_carried_in_100_nm_grains_cm-1": {"50%": 32, "90%": 62}, "percent_of_heat_by_the_lowest_three_branches_in_100_nm_grains": 65, "lattice_thermal_diffusivity_mm2_per_s": 0.42, "isochoric_heat_capacity_MJ_per_m3_K": 1.34, "heat_carriers": {"median_free_path_nm": 9.6, "median_speed_km_per_s": 1.7, "median_lifetime_ps": 5.3, "percent_of_heat_capacity_that_carries_half_the_heat": 0.77}, "frequency_below_which_heat_is_carried_cm-1": {"50%": 29, "90%": 57}, "percent_of_heat_by_frequency_cm-1": {"0 to 20": 27, "20 to 30": 25, "30 to 40": 18, "40 to 50": 13, "50 to 60": 8, "60 to 70": 2, "70 to 80": 2, "over 80": 5}, "percent_of_heat_by_branch": {"1": 21, "2": 23, "3": 25, "4": 5, "5": 7, "6": 2, "7 to 72": 18}, "modes_that_carry_the_most_heat": [{"branch": 3, "at": "q = (0, 1/9, 0)", "equivalent_wavevectors": 2, "frequency_cm-1": 19, "speed_km_per_s": 3.4, "lifetime_ps": 15, "percent_of_heat": 3.1}, {"branch": 3, "at": "q = (1/5, 1/9, 0)", "equivalent_wavevectors": 4, "frequency_cm-1": 29, "speed_km_per_s": 3.1, "lifetime_ps": 8.1, "percent_of_heat": 3.0}, {"branch": 3, "at": "q = (0, 0, 1/5)", "equivalent_wavevectors": 2, "frequency_cm-1": 19, "speed_km_per_s": 3.3, "lifetime_ps": 14, "percent_of_heat": 2.9}, {"branch": 3, "at": "q = (1/5, 1/9, 1/5)", "equivalent_wavevectors": 8, "frequency_cm-1": 34, "speed_km_per_s": 2.6, "lifetime_ps": 5.8, "percent_of_heat": 2.7}, {"branch": 3, "at": "q = (1/5, 0, 1/5)", "equivalent_wavevectors": 4, "frequency_cm-1": 30, "speed_km_per_s": 3.0, "lifetime_ps": 7.6, "percent_of_heat": 2.6}, {"branch": 3, "at": "q = (0, 1/9, 1/5)", "equivalent_wavevectors": 4, "frequency_cm-1": 26, "speed_km_per_s": 3.2, "lifetime_ps": 7.4, "percent_of_heat": 2.5}, {"branch": 3, "at": "q = (1/5, 0, 0)", "equivalent_wavevectors": 2, "frequency_cm-1": 20, "speed_km_per_s": 2.7, "lifetime_ps": 13, "percent_of_heat": 2.5}, {"branch": 2, "at": "q = (0, 1/9, 0)", "equivalent_wavevectors": 2, "frequency_cm-1": 11, "speed_km_per_s": 2.1, "lifetime_ps": 25, "percent_of_heat": 1.9}], "heat_capacity_weighted_anharmonic_linewidth_percent_of_frequency": 5.8, "that_linewidth_without_four_phonon_scattering_percent": 2.4, "cubic_forces_at_classical_thermal_displacements_percent_of_harmonic": 29, "four_phonon_percent_of_heat_carrying_phonons_scattering": 16, "tunnelling_percent_of_conductivity": 24}, "ground_state": {"method": "r²SCAN", "program": "dft", "energy_above_hull_meV_per_atom": 0, "magnetic_order": "none"}, "notes_on_the_results": {"notes": ["The conductivity would be 22% higher without four-phonon scattering, and unchanged in the relaxation-time approximation.", "Our own correction for the longest sound waves, which phono3py's mesh samples poorly, gives 12% of the conductivity.", "The grains' walls are taken to scatter every phonon. The conductivity in grains includes 0.13 W/(m K) of tunnelling, which was calculated again with the walls' scattering added to the modes' widths. The values by axis within one grain include tunnelling.", "Tunnelling isn't calculated again for the mean values without four-phonon scattering and with one isotope of each element, but is held at 0.13 W/(m K).", "By the fitted force constants, the lowest optical mode at Γ is 44 cm⁻¹, moving the atoms mostly along b, with 51% of its kinetic energy on Ge (26% on Ge3 and 24% on Ge2) and 49% on Ba (47% on Ba1); and the lowest mode of the waves that double the cell, at q = (0, 0, 1/2), is 27 cm⁻¹, moving the atoms mostly along b, with 51% of its kinetic energy on Ge (26% on Ge3 and 14% on Ge2) and 49% on Ba (27% on Ba1 and 23% on Ba2). Under 40 cm⁻¹ the fit can be off by tens of cm⁻¹, and can hide a weak instability. A mode can be low because its atoms are heavy, so these shares needn't show which atom is held most loosely.", "At 600 K its phonons are strongly damped. Heat then also shifts their frequencies, which is left out, and can change the value by a third or more.", "A separate calculation of its harmonic spectrum, by frozen waves, found no imaginary mode at its own wavevectors.", "The remaining notes are on the crystal's structure and ground state.", "At its size, the gap in r²SCAN is typically 20 to 40% too narrow, by our tests, and can be under half the real one."]}, "run_times": {"this_property": ["Drawing of randomly displaced supercells: 2 s on 4 vCPUs (AMD EPYC).", "r²SCAN single point, 62 runs: from 16 s (72 atoms, 4 k-points) to 78 s (120 atoms, 6 k-points) on 16 vCPUs, summing to 34 min.", "r²SCAN DFPT permittivity and Born charges with their ground state (24 atoms, 36 k-points, further k-points of its own for the field's response): 3.8 min on 16 vCPUs (AMD EPYC).", "phono3py and FourPhonon, phonon Boltzmann transport with three-phonon scattering and randomly sampled four-phonon processes, after a fit of force constants to given forces (24 atoms, 225 three-phonon q-points): 4.3 min on 16 vCPUs (AMD EPYC).", "Together these used 11 vCPU-hours."]}}